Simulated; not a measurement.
{"formula": "Mg5TeSe4", "space_group": "I-4m2", "property": "piezoelectric response", "method": {"name": "r²SCAN+rVV10, from the Berry phases and stresses of strained cells, the Born charges and the vibrations at Γ, at 0 K, with the response to a field in r²SCAN", "program": "dft", "known_error": "In our tests of r²SCAN on three crystals like wurtzite, d₃₃ was 2 to 20% from the measured one, and a soft crystal's coefficients, or those whose electrons' and atoms' parts largely cancel, can be much further off."}, "notes": ["The coefficients are the independent ones of one domain, in Voigt's notation, with x along a and y in the plane of a and b. e is for a held strain, and d for a free crystal.", "The values leave out spin–orbit coupling.", "The remaining notes are on the crystal's structure and ground state.", "The gap in r²SCAN+rVV10 is typically 20 to 30% too narrow, by our tests."], "structure": {"cell": {"a": 4.274, "c": 29.988}, "sites": [["Mg", "2a", 0, 0, 0], ["Mg", "4e", 0, 0, 0.1925], ["Mg", "4e", 0, 0, 0.4041], ["Te", "2c", 0, 0.5, 0.25], ["Se", "4f", 0, 0.5, 0.048], ["Se", "4f", 0, 0.5, 0.6441]], "relaxed_in": "r²SCAN+rVV10", "starting_structure": "a calculated one, made by putting other elements into a structure from the Materials Project or the Crystallography Open Database and relaxing it with the learned potential PET-OMat"}, "values": {"largest_longitudinal_e_C_per_m2": 0.26, "largest_longitudinal_d_pC_per_N": 5.5, "largest_shear_d_pC_per_N": 9.8, "size_of_hydrostatic_d_pC_per_N": 0.0, "largest_longitudinal_g_mV_m_per_N": 88.4, "largest_thickness_coupling_k2_percent": 1.4, "largest_shear_thickness_coupling_k2_percent": 3.5, "largest_clamped_film_e31f_C_per_m2": 0.24, "largest_harvesting_figure_GPa": 0.9, "e_C_per_m2": {"e15": -0.22, "e31": -0.23}, "d_pC_per_N": {"d15": -9.4, "d31": -4.9}, "elastic_constants_GPa": {"C11": 75.6, "C12": 27.7, "C13": 42.1, "C33": 58.0, "C44": 23.2, "C66": 9.9}}, "ground_state": {"method": "r²SCAN+rVV10", "program": "dft", "energy_above_hull_meV_per_atom": 30, "magnetic_order": "none"}, "notes_on_the_results": {"notes": ["The longitudinal e is largest in size along (x, y, z) = (0.82, 0.00, 0.58), at −0.26 C/m². Of that, +0.49 comes from the electrons with the atoms held, and −0.75 from the atoms' shifts.", "A plate's most nearly longitudinal thickness vibration has a coupling k² of up to 1.4%, with the plate's normal along (x, y, z) = (0.81, 0.00, 0.58). Along it, the static permittivity with the cell held is 6.8, and the stiffness against stretching is 79 GPa. A shear thickness vibration's k² is up to 3.5%, with the normal along (x, y, z) = (0.50, 0.50, 0.71). Its motion is along (x, y, z) = (0.71, −0.71, 0.00), with an e of 0.23 C/m² in size and a stiffness at zero field of 23.6 GPa. The static permittivity along that normal is 6.8.", "In a film that its substrate holds in the plane, the transverse coefficient e₃₁,f, which is the charge on its faces for a stretch in the plane, is up to 0.24 C/m² in size, with the film's normal along (x, y, z) = (0.82, 0.00, 0.58). With that normal, e₃₁,f is +0.24 C/m² for a stretch along (x, y, z) = (0.00, 1.00, 0.00), against +0.23 for one across that. Of the +0.24, −0.44 comes from the electrons with the atoms held, and +0.68 from the atoms' shifts, to which the vibration at 267 cm⁻¹ (78% Mg and 19% Se, by kinetic energy) gives +0.39. The harvesting figure e₃₁,f²/ε is up to 0.9 GPa, with the normal along (x, y, z) = (0.82, 0.00, 0.58), where the film's relative permittivity is 6.9.", "In size, the largest longitudinal d is 5.5 pC/N, along (x, y, z) = (0.82, 0.00, 0.58). The largest voltage coefficient g of a plate with electrodes on its faces, which is d over the free crystal's permittivity, both along its normal, is 88.4 mV m/N, along (x, y, z) = (0.82, 0.00, 0.58). The largest shear coefficient of any cut is 9.8 pC/N in size, with the field along c, and the shear in the plane normal to the field. The crystal isn't polar, so an equal pressure on all sides gives no polarisation."]}, "run_times": {"this_property": ["r²SCAN+rVV10 finite-difference Γ-point phonons with their ground state (10 atoms, 81 k-points): 63 s on 16 vCPUs (AMD EPYC).", "r²SCAN DFPT permittivity and Born charges with their ground state (10 atoms, 81 k-points, 81-point k-mesh for the density and further k-points of its own for the field's response): 41 s on 4 vCPUs (AMD EPYC 9R05).", "r²SCAN+rVV10 single point with Berry-phase polarisation, 3 runs (10 atoms, 6×6×6 k-mesh): 98 s to 2.1 min each on 4 vCPUs (Intel Xeon), summing to 5.9 min.", "r²SCAN+rVV10 single point with Berry-phase polarisation, 2 runs (10 atoms, 6×6×6 k-mesh): 47 to 48 s each on 16 vCPUs (AMD EPYC).", "Together these used 68 vCPU-minutes."]}}